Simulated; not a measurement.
{"formula": "Cs2PtBr2F4", "space_group": "I4/mmm", "property": "spin–orbit splittings at the band edges", "method": {"name": "r²SCAN with spin–orbit coupling", "program": "dft", "known_error": "In our tests on 11 semiconductors with no atom heavier than tellurium, r²SCAN's split-off energies were typically 5% under the measured ones (in Carrier and Wei, arXiv:cond-mat/0403409), while its gaps are usually too narrow, and its spin splittings have had only one test against measurement (Sakano et al., arXiv:1205.3005)."}, "notes": ["The bands, and so the gap, were made self-consistent with spin–orbit coupling, with no atom moved.", "The crystal has an inversion, which with time reversal keeps every level twofold, so no band's spins are split.", "Coordinates of k are in the reciprocal axes of the conventional cell.", "The remaining notes are on the crystal's structure and ground state.", "In our tests on compounds of Rh, Ir, Pd, Pt or Au with oxygen or a halogen, the gap in r²SCAN+rVV10 was typically 30 to 50% narrower than HSE06's, which may itself be too wide.", "With spin–orbit coupling a gap in r²SCAN+rVV10 is usually too narrow, so it needn't be nearer the real one than the gap without."], "caution": "Some of these results are doubtful; see the notes after them.", "structure": {"cell": {"a": 7.118, "c": 8.246}, "sites": [["Cs", "4d", 0, 0.5, 0.25], ["Pt", "2a", 0, 0, 0], ["Br", "4e", 0, 0, 0.2982], ["F", "8h", 0.1948, 0.1948, 0]], "relaxed_in": "r²SCAN+rVV10", "starting_structure": "a calculated one from the Alexandria database"}, "values": {"r²SCAN_gap_without_the_coupling_eV": 1.7, "r²SCAN_gap_with_the_coupling_eV": 1.48, "valence_top_at": "zone-boundary point k = (0, 0, 1)", "conduction_bottom_at": "zone-boundary point k = (0, 0, 1)", "valence_spin_splitting_meV": 0, "valence_spin_splitting_coefficient_α_eV_Å": 0, "conduction_spin_splitting_meV": 0, "conduction_spin_splitting_coefficient_α_eV_Å": 0}, "ground_state": {"method": "r²SCAN+rVV10", "program": "dft", "energy_above_hull_meV_per_atom": 37, "magnetic_order": "none"}, "notes_on_the_results": {"notes": ["Without the coupling, the valence edge at the zone-boundary point k = (0, 0, 1) has three levels within 488 meV. With it, the second pair of levels there lies 528 meV lower than the first, and the third 843 meV lower. The closest fit to one threefold level has a split-off energy of 593 meV, with the reverse of the coupling's sign in p orbitals. That doesn't count as a value, since levels so far apart may be unrelated, and fit by chance.", "Without the coupling, the conduction edge isn't a threefold level that lies clear of the other bands, so it gets no split-off energy."]}, "run_times": {"this_property": ["r²SCAN single point, 2 runs (9 atoms): 7 s (75 k-points) and 15 s (192 k-points) on 4 vCPUs (Intel Xeon).", "r²SCAN single point with band energies, 2 runs (9 atoms, 75 k-points): 7 s (bands at 3 k-points) and 10 s (bands at 36 k-points) on 4 vCPUs (Intel Xeon).", "r²SCAN+SOC single point with band energies (9 atoms, 75 k-points, with a search for the band edges over many further k-points): 14 s on 16 vCPUs (Intel Xeon).", "Together these used 6.3 vCPU-minutes."]}}